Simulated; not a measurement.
{"step": "AlI3* → AlI2* + I*", "face": "Mo(321)", "about": "Part of a network of reactions for the thermal atomic layer deposition of Mo on itself. The slab was cut from the crystal at rev-vdW-DF2's lattice (a = 3.149 Å), and is 8.2 Å thick, with its lowest 45% of atoms held. It has narrow (110) terraces, between close-packed steps. In rev-vdW-DF2's tests of this slab with Cl, CO and an adatom, a finer k-mesh than the energies' moved an energy of adsorption by up to 0.02 eV (0.9%), a wider cell (where the site was the same) by 0.010 eV (0.5%), and more held layers by 0.007 eV (0.4%), where the percentages are of those energies' mean size.", "method": "Plane-wave PAW DFT in our DFT code. rev-vdW-DF2 made the structures and vibrations, from starts that learned potentials proposed, and r²SCAN+rVV10, optB88-vdW and RPBE are single points on those structures. optB88-vdW is close kin to rev-vdW-DF2, so their agreement shows little, and RPBE has no dispersion, so it binds large fragments too weakly. A star marks what is adsorbed. Each fragment is alone in its cell on a clean face, where a film that grows is crowded and rough. Energies are electronic, with no zero-point energy unless they say so. The slab is Mo66, with its lowest 30 atoms held, in a cell of 1.11 nm² by 27.5 Å, with a dipole correction. Its k-mesh is 2×2 shifted for structures and 3×3 for energies, which are extrapolated from a Gaussian smearing of 0.2 eV. Each energy had a search for lower electronic states. rev-vdW-DF2's also tested for a magnet, and the other methods have spin only where it found one. Wavenumbers are with the slab held still, so by the reduced mass the stretch of a bond to one of its atoms is too low, by up to about half where that atom is much the lighter. Reactants and products are each at their lowest found, and apart, from runs that aren't among those timed here. For a metal complex that any cycle doses, a whole silane, H2, O2, O3 and N2O, that is only among the forms in which it lands from the gas. Free molecules and solids were relaxed in rev-vdW-DF2 too, in cells and meshes of their own, and each method has one cutoff for them and the slab. Atoms count as bonded within 1.22 times the sum of their covalent radii plus 0.1 Å, and hollows of different stacking aren't told apart.", "search": "The learned potential PET-MAD began 18 scans and 40 guesses with the bonds half made, and refined the lowest, which it also tried at 24 other places. Another learned potential climbed from 32 copies of the lowest tops. DFT tried 2 of the lowest paths, and a lower one may exist. Moves between sites and conformers are taken to be faster than the step. One calculator jumped between all these structures, which is the likely cause of any warning on its trajectory's energy.", "known_errors": ["Against 15 barriers of small molecules on Ru, Rh, Ir and NiAl, derived from measurements (three are those of functionals that match molecular beams, one of them RPBE), the mean absolute error was 0.41 eV (46% of the mean size) in rev-vdW-DF2, 0.50 (55%) in r²SCAN+rVV10, 0.35 (39%) in optB88-vdW and 0.16 (18%) in RPBE. On average rev-vdW-DF2 put the 7 from the gas 0.56 eV (77%) too low, the 5 splittings on the surface 0.29 eV (31%) too low and the 3 recombinations 0.28 eV (22%) too high. In rev-vdW-DF2, 29 differences between them of over 0.2 eV (0.87 on average) were 58% off, and 86% had the right sign. So rev-vdW-DF2 missed our pass mark (0.2 eV and 25%, with differences under 50% off and 85% right in sign). RPBE met it. Trends between faces are barely tested. No measured case had a halogen, a precursor or a large ligand, or was on Mo or a silicide.", "In all 26 whole reactions that were checked against tabulated enthalpies (of metal halides, carbonyls and RuO₄), all four methods put the way from the gaseous precursor to the film too far uphill, by a mean 1.6 to 1.9 eV a molecule (47% to 57% of the mean size). Their spread doesn't show this error, and how it's shared among the steps is unknown.", "A random 162 steps were searched again on PET-MAD alone, about three times as hard and from another seed. In rev-vdW-DF2 its top was over 0.1 eV lower (about 14% of a typical barrier) in 24, and that much higher in 11. Only 10 of the lower ones were converged saddles that lead to the products, and those were at most 0.5 eV lower.", "As a test of the program alone, VASP made r²SCAN+rVV10 single points on the same structures for 1099 steps of smaller fragments without spin. Its barriers differed from our DFT code's by a mean 0.004 eV (0.6% of their mean size), and by at most 0.03."], "outcome": "On the lowest proposed path DFT found no saddle, and its start relaxed straight to the products. The top is no stationary point: DFT relaxed it with its reacting coordinates held where PET-MAD's path was highest, and with springs on any other bond within the adsorbate that was about to part. Its distances from the slab were held too, as a first relaxation slid away from that point or was otherwise unsound.", "in_rev-vdW-DF2": {"apart": {"AlI2*": "Al to 3 Mo; I to 3 Mo", "I*": "I to 3 Mo"}, "along_the_path": {"top": {"eV_against_the_top_on_the_structures_mesh": 0.0, "parting_Al1–I4_Å": 2.61, "bonded": "I to 2 Mo"}, "after": {"eV_against_the_top_on_the_structures_mesh": -4.88, "parting_Al1–I4_Å": 3.92, "bonded": "Al to 6 Mo; I to 3 Mo; I to 2 Mo (×2)"}}, "at_the_top": {"bonds_to_the_slab_Å": {"I4–Mo(s)": [2.89, 2.97]}, "own_bonds_Å": {"Al1–I2": 2.48, "Al1–I3": 2.49, "Al1–I4": 2.61}, "bader_charge_e": -0.14, "bader_charges_e": {"Al1": 1.84, "I2": -0.68, "I3": -0.67, "I4": -0.63}, "work_function_eV": {"clean": 4.45, "with_it": 4.15}, "d_band_centre_of_the_bonded_atoms_when_clean_eV": -0.15, "largest_move_of_a_slab_atom_Å": 0.08, "wavenumbers_cm-1": "16i 10i 6i 17 30 43 53 57 89 114 338 400", "structure_Å": "Al1 0.00 0.00 4.04; I2 1.87 1.42 3.23; I3 -1.31 0.48 6.11; I4 -1.03 -1.86 2.53; Mo(s) -1.57 -0.50 0.04; Mo(s) 0.48 -2.46 0.04"}}, "notes": ["AlI3* has no energy, as it relaxed to Al* + 3 I*.", "Whatever has over nine atoms other than H, or touched its own image, is in a wider cell than the rest. Each energy is taken against its own cell's clean slab.", "Past the top further bonds part, to give AlI* + 2 I*, so the path doesn't end at the equation's products, and any backward rate follows only from detailed balance."], "doubts": ["Some of these results are doubtful; see the notes after them."], "notes_on_the_results": {"doubts": ["On PET-MAD the molecule broke as it landed in 93 of 112 tries, so it probably also has a faster way to split than this one."]}, "run_times": ["a search for a fragment's poses with the learned potential PET-MAD (70 atoms): 500 s on 16 vCPUs (AMD EPYC).", "a search for a step's saddles with the learned potential PET-MAD (70 atoms): 880 s on 16 vCPUs (AMD EPYC).", "rev-vdW-DF2 search for a saddle and its ends in our DFT code, with the learned potential PET-MAD choosing the steps, 3 runs (70 atoms): 365 to 2,219 s each on 16 vCPUs (AMD EPYC, Intel Xeon).", "rev-vdW-DF2 relaxation of a slab in our DFT code (66 atoms): 29 s on 16 vCPUs (AMD EPYC).", "rev-vdW-DF2 single point on a slab in our DFT code, with a search for lower electronic states, 3 runs (66 to 70 atoms): 27 to 510 s each on 16 vCPUs (AMD EPYC).", "r²SCAN+rVV10 single point on a slab in our DFT code, with a search for lower electronic states, 2 runs (66 to 70 atoms): 154 to 185 s each on 16 vCPUs (AMD EPYC).", "optB88-vdW single point on a slab in our DFT code, with a search for lower electronic states, 2 runs (66 to 70 atoms): 40 to 130 s each on 16 vCPUs (AMD EPYC, Intel Xeon).", "RPBE single point on a slab in our DFT code, with a search for lower electronic states, 2 runs (66 to 70 atoms): 35 to 47 s each on 16 vCPUs (AMD EPYC).", "searches for saddles and their ends with a learned potential, and not DFT (70 atoms): 61 s on one shared H100.", "rev-vdW-DF2 relaxation of a held top in our DFT code, with the learned potential PET-MAD choosing the steps, 2 runs (70 atoms): 65 to 72 s each on 16 vCPUs (AMD EPYC).", "rev-vdW-DF2 force constants of an adsorbate by finite differences in our DFT code (70 atoms): 379 s on 16 vCPUs (AMD EPYC)."]}